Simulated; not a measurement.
{"formula": "Sc5Ir4Ag", "space_group": "P4/mmm", "property": "surface energy and work function", "of": {"face": "(1 0 0)", "terminations": ["Ir4Ag, with 5 Sc at 1.59 Å beneath it as cut", "5 Sc, with Ir4Ag at 1.59 Å beneath it as cut"]}, "method": {"name": "r²SCAN on a slab", "program": "dft", "known_error": "In our r²SCAN tests, work functions were 0.2 eV too low on average and up to 0.7 (37 faces of 16 crystals), and five elements' mean surface energies within 21% of measurement; compounds' are untested."}, "notes": ["The surface stress is rough: in our test on one face of a metal, it went from 0.8 to 1.9 N/m with the mesh and the thickness.", "The slab's two sides differ, so its energy and stress are their means, and any pair of numbers is in the order of the terminations.", "The slab is bare and stoichiometric. A learned potential (PET-OMat) chose its cut and starting positions, from which r²SCAN relaxed it, with its middle held. A reconstruction may have been missed, and no other thickness was tried.", "The values leave out spin–orbit coupling."], "caution": "Some of these results are doubtful; see the notes after them.", "structure": {"cell": {"a": 3.179, "c": 17.065}, "sites": [["Sc", "1a", 0, 0, 0], ["Sc", "2g", 0, 0, 0.1916], ["Sc", "2g", 0, 0, 0.3843], ["Ir", "2h", 0.5, 0.5, 0.0963], ["Ir", "2h", 0.5, 0.5, 0.2906], ["Ag", "1d", 0.5, 0.5, 0.5]], "relaxed_in": "r²SCAN", "starting_structure": "a calculated one from the Open Quantum Materials Database", "slab": {"atoms": 40, "thickness_A": 12.7, "surface_cell": {"a": 3.18, "b": 17.07, "gamma": 90.0}}}, "values": {"mean_surface_energy_J_per_m2": 2.32, "work_function_eV": [4.21, 3.65], "mean_tensile_surface_stress_averaged_over_directions_N_per_m": 1.1, "outer_atoms_move_out_from_slab_middle_A": [{"Ir": -0.29, "Ag": 0.09}, {"Sc": -0.04}]}, "ground_state": {"method": "r²SCAN", "program": "dft", "energy_above_hull_meV_per_atom": 0, "magnetic_order": "none"}, "notes_on_the_results": {"notes": ["The final run, on a finer mesh than the relaxation's, leaves forces of up to 0.09 eV/Å, so the moves are rough.", "The cut breaks 29.5 Sc–Ir (2.76 to 2.81 Å), 9.2 Sc–Sc (3.18 Å), 7.4 Ir–Ir (3.18 Å), 7.4 Sc–Ag (2.99 Å) and 1.8 Ag–Ag (3.18 Å) bonds per nm², for the two new faces together.", "Another cut of this face gives 2.26 J/m², as the mean of its two sides."]}, "run_times": {"this_property": ["The learned potential PET-OMat, first guess at the structure, which DFT may not use (10 atoms): 11 s on 4 vCPUs (AMD EPYC).", "The learned potential PET-OMat, screening and relaxations of candidate slabs, 3 runs (at most 112 atoms): from 26 s (1 face) to 1.9 min (15 faces) on 16 vCPUs, summing to 3.3 min.", "r²SCAN relaxation in a fixed cell, 4 runs (cell with vacuum): from 19 s (10 atoms, 144 k-points, 4 steps) to 2.7 min (40 atoms, 36 k-points, 7 steps) on 16 vCPUs, summing to 5.7 min.", "r²SCAN single point (10 atoms, 289 k-points, cell with vacuum): 70 s on 4 vCPUs (Intel Xeon).", "r²SCAN single point, 6 runs: from 23 s (10 atoms, 1,156 k-points) to 3.0 min (40 atoms, 68 k-points, cell with vacuum) on 16 vCPUs (Intel Xeon), summing to 9.6 min.", "Together these used 5.0 vCPU-hours.", "These runs were for 4 cuts of its faces together."]}}